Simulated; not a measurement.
{"formula": "K5(CN2)3", "space_group": "Im-3m", "property": "Bader charges", "method": {"name": "r²SCAN, with Bader's analysis of the density", "program": "our DFT code", "known_error": "In our tests on over 100 crystals, our DFT code's and VASP's mean charges of an element differed by 0.01 e in the median, and by about 0.3 e at most, in perchlorates, where our DFT code's match a calculation with all the electrons."}, "notes": ["A Bader charge is not an oxidation state: in a salt it's usually smaller, and in an alloy it also counts how the atoms share the space.", "Our own script averages the atoms' charges, and gives any maximum of the density on a bond between two like atoms of a non-metal or metalloid to those atoms.", "Electrons between the atoms, as in an electride, count as an atom's unless the density has a maximum there.", "The remaining notes are on the crystal's structure and ground state.", "Without a U, r²SCAN can turn an insulating salt or complex with moments into a metal."], "caution": "The crystal's structure or ground state is in some doubt; see the notes after the results.", "structure": {"cell": {"a": 7.958}, "sites": [["K", "2a", 0, 0, 0], ["K", "8c", 0.25, 0.25, 0.25], ["C", "6b", 0, 0.5, 0.5], ["N", "12e", 0.3451, 0, 0]], "relaxed_in": "r²SCAN", "starting_structure": "a calculated one from the Materials Project"}, "values": {"mean_charges_e": {"K": 0.84, "C": 1.64, "N": -1.52}, "mean_basin_volumes_Å3": {"K": 20.0, "C": 8.6, "N": 21.0}}, "ground_state": {"method": "r²SCAN", "program": "our DFT code", "energy_above_hull_meV_per_atom": 67, "magnetic_order": "ferromagnetic", "kind_of_order_is_decided_in_this_method": false}, "notes_on_the_results": {"notes": ["The remaining notes are on the crystal's structure and ground state.", "The magnetic order is undecided, since no order with opposed spins was tried. DFT often gives a metal weak moments that the real one lacks, so this one's may not be real."]}, "run_times": {"this_property": ["Our DFT code, r²SCAN single point with Bader charges (14 atoms, 7×7×7 k-mesh, spin-polarised): 42 s on 4 vCPUs (AMD EPYC)."]}}